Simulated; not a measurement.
{"formula": "Ga2Te2S", "space_group": "Cc", "property": "band gap under pressure", "method": {"name": "r²SCAN+rVV10, from cells of slightly less and more volume with the shape and atoms relaxed, at 0 K", "program": "dft", "known_error": "In our tests of r²SCAN on nine mostly stiff crystals without moments, the gap's dE/d ln V was on average 1.0 eV from the measured one and its dE/dP 7 meV per GPa, though a soft crystal's error per GPa can be many times that."}, "notes": ["The slopes leave out spin–orbit coupling, which can change them.", "The remaining notes are on the crystal's structure and ground state.", "The gap in r²SCAN+rVV10 is typically 20 to 30% too narrow, by our tests.", "With spin–orbit coupling a gap in r²SCAN+rVV10 is usually too narrow, so it needn't be nearer the real one than the gap without."], "structure": {"cell": {"a": 12.125, "b": 6.953, "c": 7.892, "beta": 120.95}, "sites": [["Ga", "4a", 0, 0.0535, 0], ["Ga", "4a", 0.151, 0.3874, 0.4987], ["Te", "4a", 0.0086, 0.4153, 0.1098], ["Te", "4a", 0.3525, 0.3875, 0.1133], ["S", "4a", 0.1899, 0.0906, 0.6217]], "relaxed_in": "r²SCAN+rVV10", "starting_structure": "a calculated one from the Open Quantum Materials Database"}, "values": {"gap_slope_with_pressure_meV_per_GPa": -70.4, "gap_slope_with_log_volume_eV": 2.08, "least_direct_gap_slope_with_log_volume_eV": 2.08, "hydrostatic_bulk_modulus_GPa": 29.5}, "ground_state": {"method": "r²SCAN+rVV10", "program": "dft", "energy_above_hull_meV_per_atom": 33, "band_gap_eV": 1.77, "band_gap_with_spin_orbit_eV": 1.6, "magnetic_order": "none"}, "notes_on_the_results": {"notes": ["With 2% less and more volume (steps of 0.02 in ln V), and the shape and atoms relaxed, the pressure changes by +0.63 and −0.55 GPa, which is a bulk modulus of 29.5 GPa. Each 1% of volume changes a by 0.45%, b by 0.24% and c by 0.26%, and the angles too.", "The r²SCAN+rVV10 gap changes by −42 meV when squeezed and by +41 meV when stretched, so dE/d ln V is 2.08 eV and dE/dP is −70.4 meV per GPa.", "The gap stays direct, so the least direct gap has nearly the same slope."]}, "run_times": {"this_property": ["r²SCAN+rVV10 relaxation in a fixed cell, 9 runs (10 atoms, 135 k-points): from 11 s (1 step) to 26 s (5 steps) on 16 vCPUs (AMD EPYC), summing to 3.0 min.", "r²SCAN+rVV10 single point with band energies, 3 runs (10 atoms, 36 k-points, bands at 51 k-points): 9 to 11 s each on 16 vCPUs (AMD EPYC), summing to 29 s.", "Together these used 55 vCPU-minutes."]}}